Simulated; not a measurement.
{"formula": "Au4Zn2AlSn", "space_group": "R-3m", "property": "plasma frequency and Fermi velocity", "method": {"name": "r²SCAN", "program": "The DFT code and BoltzTraP2 26.3.1", "known_error": "In our tests on 28 metals, its plasma frequencies missed the measured ones by 13% in the median and were mostly too high, most of all in the magnets Fe and FeSn, at 1.7 and 2.6 times the measured."}, "notes": ["BoltzTraP2 interpolated the bands from 1008 irreducible k-points. The sums over the Fermi surface are at 300 K, without spin–orbit coupling. The plasma frequency is Drude's, unscreened. All electrons are taken to have one mean free path λ, which isn't calculated. Correlations that make electrons heavier are left out."], "values": {"plasma_frequency_eV": 8.01, "rms_fermi_velocity_1e5_m_per_s": 11.9, "resistivity_times_mean_free_path_1e-16_ohm_m2": 9.49, "lowest_plasma_frequency_eV": 7.87, "highest_plasma_frequency_eV": 8.28, "resistivity_times_mean_free_path_along_best_axis_1e-16_ohm_m2": 9.03, "resistivity_times_mean_free_path_along_worst_axis_1e-16_ohm_m2": 9.74}, "structure": {"cell": {"a": 4.389, "c": 25.818}, "sites": [["Au", "6c", 0, 0, 0.1057], ["Au", "6c", 0, 0, 0.3676], ["Zn", "6c", 0, 0, 0.2569], ["Al", "3a", 0, 0, 0], ["Sn", "3b", 0, 0, 0.5]], "relaxed_in": "r²SCAN", "starting_structure": "a calculated one from the Alexandria database"}, "ground_state": {"method": "r²SCAN", "program": "dft", "energy_above_hull_meV_per_atom": 103, "magnetic_order": "none"}, "notes_on_the_results": {"notes": ["The plasma frequency is 7.87 eV in the ab plane and 8.28 along c, with a root mean square of 8.01. On their own k-mesh, these sums have 0.31 states per eV and atom at the Fermi level.", "The resistivity times λ is 9.74 × 10⁻¹⁶ Ω m² in the ab plane and 9.03 along c, with a harmonic mean of 9.49."]}, "run_times": {"this_property": ["r²SCAN single point with band energies, 2 runs (8 atoms, 392 k-points): 28 s (bands at 66 k-points) and 38 s (bands at 144 k-points) on 4 vCPUs (Intel Xeon).", "r²SCAN single point with band energies, 5 runs (8 atoms, 392 k-points): from 8 s (bands at 320 k-points) to 24 s (bands at 1,008 k-points) on 16 vCPUs, summing to 73 s.", "BoltzTraP2, band interpolation and Boltzmann transport, 4 runs (8 atoms, 6 bands): from 11 s (66 irreducible k-points) to 16 s (144 irreducible k-points) on 4 vCPUs, summing to 51 s.", "Together these used 27 vCPU-minutes."]}}